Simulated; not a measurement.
{"formula": "IrBr2Cl", "space_group": "C2/m", "property": "spin–orbit splittings at the band edges", "method": {"name": "r²SCAN with spin–orbit coupling", "program": "dft", "known_error": "In our tests on 11 semiconductors with no atom heavier than tellurium, r²SCAN's split-off energies were typically 5% under the measured ones (in Carrier and Wei, arXiv:cond-mat/0403409), while its gaps are usually too narrow, and its spin splittings have had only one test against measurement (Sakano et al., arXiv:1205.3005)."}, "notes": ["The bands, and so the gap, were made self-consistent with spin–orbit coupling, with no atom moved.", "The crystal has an inversion, which with time reversal keeps every level twofold, so no band's spins are split.", "Coordinates of k are in the reciprocal axes of the conventional cell.", "The remaining notes are on the crystal's structure and ground state.", "In our tests on compounds of Rh, Ir, Pd, Pt or Au with oxygen or a halogen, the gap in r²SCAN+rVV10 was typically 30 to 50% narrower than HSE06's, which may itself be too wide."], "values": {"r²SCAN_gap_without_the_coupling_eV": 1.9, "r²SCAN_gap_with_the_coupling_eV": 1.84, "valence_top_at": "near k = (0.53, 0.5, −0.1)", "conduction_bottom_at": "near k = (0.11, 1, 0.37)", "valence_spin_splitting_meV": 0, "valence_spin_splitting_coefficient_α_eV_Å": 0, "conduction_spin_splitting_meV": 0, "conduction_spin_splitting_coefficient_α_eV_Å": 0}, "structure": {"cell": {"a": 6.313, "b": 10.705, "c": 6.25, "beta": 108.6}, "sites": [["Ir", "4g", 0, 0.1641, 0], ["Br", "8j", 0.2462, 0.3269, 0.2336], ["Cl", "4i", 0.2123, 0, 0.2215]], "relaxed_in": "r²SCAN+rVV10", "starting_structure": "a calculated one from the Open Quantum Materials Database"}, "ground_state": {"method": "r²SCAN+rVV10", "program": "dft", "energy_above_hull_meV_per_atom": 6, "magnetic_order": "none"}, "notes_on_the_results": {"notes": ["Without the coupling, the valence edge at the zone-boundary point k = (0.5, 0.5, 0) has three levels within 439 meV. With it, the second pair of levels there lies 355 meV lower than the first, and the third 642 meV lower. The closest fit to one threefold level has a split-off energy of 358 meV. That doesn't count as a value, since levels so far apart may be unrelated, and fit by chance.", "Without the coupling, the conduction edge isn't a threefold level that lies clear of the other bands, so it gets no split-off energy."]}, "run_times": {"this_property": ["r²SCAN single point, 2 runs (8 atoms): 7 s (60 k-points) and 11 s (192 k-points) on 4 vCPUs (AMD EPYC).", "r²SCAN single point with band energies, 4 runs (8 atoms, 60 k-points): from 8 s (bands at 22 k-points) to 12 s (bands at 85 k-points) on 4 vCPUs (AMD EPYC), summing to 39 s.", "r²SCAN+SOC single point with band energies (8 atoms, 60 k-points, with a search for the band edges over many further k-points): 12 s on 16 vCPUs (Intel Xeon).", "Together these used 7.0 vCPU-minutes."]}}